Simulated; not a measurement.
{"formula": "CuTaSe3", "space_group": "Pnma", "property": "electric field gradients and quadrupole couplings", "method": {"name": "r²SCAN", "program": "dft", "known_error": "In our tests on 74 crystals, 83 quadrupole couplings of various elements lay typically 10% from the measured ones, and within 25% four times in five, though small ones can be far off."}, "notes": ["The gradients are for atoms at rest. Vzz is the tensor's principal value of largest size. A coupling is the size of eQVzz/h, for the isotope's tabulated quadrupole moment Q (Stone, IAEA, INDC(NDS)-0833, 2021). A site's number counts its element's sites in the structure's order.", "Spin–orbit coupling is left out, which can move the gradients at and beside Ta. In our tests it moved some heavy elements' by next to nothing, and Bi's in Bi₂Se₃ by over half.", "The remaining notes are on the crystal's structure and ground state.", "r²SCAN puts Cu's and Ag's filled d levels too high, so such a compound's gap is typically 0.6 to 1.1 eV too narrow, and can close."], "structure": {"cell": {"a": 9.983, "b": 3.644, "c": 12.354}, "sites": [["Cu", "4c", 0.2254, 0.25, 0.2188], ["Ta", "4c", 0.3919, 0.25, 0.8674], ["Se", "4c", 0.282, 0.25, 0.4045], ["Se", "4c", 0.4181, 0.25, 0.0984], ["Se", "4c", 0.4197, 0.25, 0.673]], "relaxed_in": "r²SCAN", "starting_structure": "a calculated one from the Alexandria database"}, "values": {"sites": {"Cu": {"Vzz_1e21_V_per_m2": 3.04, "asymmetry": 0.18, "Vzz_axis": "towards a neighbouring Se", "isotope": "63Cu", "quadrupole_coupling_size_MHz": 16.2, "highest_NQR_line_MHz": 8.12}, "Ta": {"Vzz_1e21_V_per_m2": -11.4, "asymmetry": 0.07, "isotope": "181Ta", "quadrupole_coupling_size_MHz": 873, "highest_NQR_line_MHz": 187}, "Se1": {"Vzz_1e21_V_per_m2": 5.22, "asymmetry": 0.07}, "Se2": {"Vzz_1e21_V_per_m2": -4.68, "asymmetry": 0.23}, "Se3": {"Vzz_1e21_V_per_m2": -14.5, "asymmetry": 0.21}}}, "ground_state": {"method": "r²SCAN", "program": "dft", "energy_above_hull_meV_per_atom": 0, "magnetic_order": "none"}, "notes_on_the_results": {"notes": ["By Löwdin's projections, Cu's d orbitals hold 9.69 electrons, and dxy + dx²−y² − (dxz + dyz)/2 − dz² is +0.07, with z along the axis of Vzz. These counts move charge from anions to cations, so they compare only between sites with like neighbours, and to about 0.03 electron. A positive imbalance makes Vzz more positive, but uneven p orbitals, which aren't counted, often outweigh it."]}, "run_times": {"this_property": ["r²SCAN single point with electric field gradients (20 atoms, 80 k-points): 35 s on 4 vCPUs (AMD EPYC).", "r²SCAN single point (20 atoms, 80 k-points): 70 s on 4 vCPUs (AMD EPYC).", "Together these used 7.0 vCPU-minutes."]}}